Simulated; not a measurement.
{"material": "amorphous SiO₂/largely crystalline HfO₂ with an oxide layer of 75% P and 25% Ge", "family": "dipole layers between amorphous silica and largely crystalline hafnia", "design": {"dopant": "P", "codopant": "Ge", "share": 25}, "added_cations_1e14_per_cm2": {"Ge": 1.81, "P": 5.44}, "method": "Learned potentials made this structure. NEP89 quenched the two films, and PET-MAD relaxed them, and then, with every mass set to 25 u, melted the middle of the stack at 5000 K, held it at 3200 K for 4.5 ps, cooled it to 1400 K in 9 ps and then to 100 K, and relaxed it. r²SCAN at 500 eV (PAW, Γ point, dipole correction) then relaxed it for up to 12 steps, towards 0.12 eV/Å. Atoms tagged 0 stayed where the potentials put them, and those tagged 2 moved as one body. The undoped stacks' and crystalline oxides' values were calculated beforehand in the DFT code, with the same PAW files. A threshold shift is the vacuum step of a blank, which is the same stack with a layer of HfO₂, less this stack's. In trials with P alone, no chain of bonds joined the silica to the hafnia in 3 of 16 cells. The shift of such a cell is that of two separate faces with the oxide between them, and not of a bonded gate stack.", "check_against_measurements": "This method missed its check: for six elements, differences between mean shifts were 0.32 V off, where 0.25 was allowed and predicting no change gives 0.44. That supports a large change's direction, and not its size. The other quantities are unchecked. No measured shift was compared for Ge. No measured shift was compared for P.", "limits": "There is no silicon channel, gate metal or fixed charge, and the layer was put at the interface by hand. The potentials have no explicit long-range electrostatics. PET-MAD's energies favour large dipoles more than r²SCAN's do, so it probably exaggerates differences between layers. The slab's free faces can set its gap. The melt's height is fixed by an assumed volume for each oxide, which the added thickness mostly repeats.", "note": "This is one small glass. Its step scatters from glass to glass by 0.6 to 1.2 V, depending on the layer, so only the mean of many is a prediction. A state's shares are as the DFT code divides it among the atoms, and another division would give other shares.", "zero_of_the_shifts": "The blank only adds HfO₂ to HfO₂, which should shift nothing, yet its vacuum step lies 0.26 ± 0.05 V from that of the stack with no layer, for an unknown cause. So the zero of these shifts is unsure by about that much, and those from the blank were mostly more negative than the measured ones. This layer's mean shift is negative from the blank and positive from the stack with no layer, so the calculation doesn't show which way it moves a threshold.", "threshold_shift_of_all_cells_V": {"mean": -0.185, "standard_error": 0.107, "cells": 119, "mean_from_the_stack_with_no_layer": 0.08}, "r2SCAN": {"vacuum_step_hafnia_less_silica_eV": -1.75, "slab_gap_eV": 4.272, "highest_filled_state_shares": {"Si": 0.01, "O": 0.94, "Hf": 0.0, "Ge": 0.0, "P": 0.05}, "lowest_empty_state_shares": {"Si": 0.0, "O": 0.4, "Hf": 0.6, "Ge": 0.0, "P": 0.0}, "threshold_shift_V": -0.116, "largest_force_left_eV_per_angstrom": 0.086, "dopants": {"Ge": {"effective_coordination_number": 3.9, "oxygen_bond_angstrom": 1.746, "share_of_its_oxygens_on_Si": 0.0, "share_of_its_oxygens_on_Hf": 0.29}, "P": {"effective_coordination_number": 3.89, "oxygen_bond_angstrom": 1.534, "share_of_its_oxygens_on_Si": 0.32, "share_of_its_oxygens_on_Hf": 0.32}}, "Si_O_Si_bridges": 45, "oxygens_on_one_Si": 7, "O_O_bonds": 0}, "structure_from_the_learned_potentials": {"cell_angstrom": [10.5, 10.5, 30.0], "elements": "Si O O O O Si O Si O O O O O O O O Si O O O O Si Si O Si Si Si Si O O O O O O O O O Si O O O Si Si O O O Si O Si Si Si Si O O Si O O O O O O O Si Si O O Si Si O Si O O O O O O O Hf O O O O O O Hf Hf Hf Hf Hf Hf Hf O O Hf Hf Hf Hf Hf Hf Hf Hf Hf Hf O O O O O Hf O O O Hf O O Hf O O O O O O O O O O O O O Hf O O Hf O O O O O Hf O O O O O O O O O Ge P P O O O P P O P O O O O Ge O O O P O O O O", "tags": "000001100110010111111111100010001000000110111110011101001001010011111110221112121112121112222121111112212212211121221112221222122211222211122112111111111111111111111111111", "positions_angstrom": [[9.438, 1.567, 7.324], [3.667, 6.087, 7.484], [10.252, 8.343, 5.704], [7.912, 2.169, 7.477], [0.241, 3.894, 8.605], [1.7, 9.277, 13.399], [3.327, 1.655, 13.57], [0.986, 3.529, 7.232], [6.335, 0.138, 7.239], [6.637, 5.481, 11.438], [6.513, 10.486, 10.863], [3.45, 8.221, 9.007], [4.907, 9.695, 5.347], [1.295, 2.246, 10.638], [9.073, 8.654, 8.203], [10.342, 2.316, 12.615], [0.898, 3.377, 11.851], [7.3, 8.771, 12.747], [0.318, 4.674, 10.957], [5.17, 10.189, 13.045], [2.79, 9.872, 12.363], [6.186, 6.806, 10.614], [8.186, 9.442, 13.897], [2.122, 3.468, 17.529], [9.88, 4.774, 9.633], [6.342, 1.71, 7.594], [2.511, 9.424, 8.417], [1.383, 8.343, 5.907], [9.498, 8.53, 13.794], [2.467, 2.821, 7.354], [5.47, 8.047, 7.287], [5.261, 2.635, 6.778], [6.686, 2.684, 11.421], [9.355, 0.16, 6.543], [1.267, 4.969, 6.558], [10.402, 2.577, 6.468], [9.43, 6.233, 8.944], [3.481, 10.419, 5.758], [10.253, 1.352, 8.718], [1.755, 10.321, 9.521], [5.26, 6.318, 9.398], [2.72, 5.62, 6.237], [3.884, 0.543, 12.536], [8.467, 4.11, 10.147], [5.868, 1.883, 9.119], [5.369, 7.988, 11.393], [10.059, 0.753, 12.684], [7.583, 8.795, 5.958], [6.082, 9.27, 6.423], [5.879, 1.489, 10.659], [6.046, 9.357, 11.955], [8.951, 7.666, 9.505], [2.229, 6.995, 5.473], [10.176, 0.213, 11.139], [9.071, 9.065, 6.614], [2.196, 9.582, 5.188], [8.629, 0.443, 13.45], [1.453, 8.596, 7.513], [3.56, 4.339, 5.57], [7.406, 7.611, 9.925], [3.37, 10.364, 7.399], [1.131, 7.907, 12.708], [4.518, 7.212, 8.296], [3.714, 2.834, 6.257], [7.198, 4.16, 16.219], [9.336, 4.666, 15.122], [10.046, 7.645, 12.54], [7.478, 4.085, 11.437], [0.67, 0.004, 13.589], [0.64, 0.922, 9.998], [4.345, 1.33, 11.194], [3.457, 1.497, 5.328], [0.352, 9.831, 22.785], [3.856, 2.057, 22.993], [8.341, 4.063, 12.884], [9.008, 3.366, 21.105], [7.691, 0.916, 19.533], [7.354, 0.584, 24.374], [5.669, 3.413, 21.204], [7.35, 9.83, 22.787], [0.035, 1.06, 19.479], [5.654, 5.94, 20.8], [2.06, 3.468, 21.075], [5.602, 6.991, 24.805], [7.307, 4.79, 20.703], [3.854, 0.583, 24.373], [9.079, 2.439, 19.2], [7.311, 9.779, 20.677], [2.175, 7.401, 19.279], [2.103, 8.422, 23.27], [9.103, 3.175, 23.289], [9.101, 4.549, 24.759], [2.104, 1.734, 24.809], [9.298, 7.18, 18.75], [5.603, 8.421, 23.269], [0.483, 9.958, 20.615], [1.917, 2.337, 19.261], [5.77, 2.101, 19.598], [5.52, 7.436, 19.29], [3.847, 4.776, 20.62], [3.86, 9.986, 20.724], [7.352, 5.841, 24.384], [3.852, 5.842, 24.383], [5.582, 8.619, 21.124], [9.102, 6.99, 24.805], [5.601, 9.796, 24.736], [6.826, 6.816, 15.696], [2.101, 4.549, 24.758], [5.604, 3.173, 23.29], [4.976, 0.664, 18.276], [7.541, 8.12, 19.552], [9.162, 9.24, 21.218], [0.352, 5.84, 24.382], [3.819, 6.154, 19.064], [3.851, 4.581, 22.804], [0.354, 0.584, 24.373], [0.274, 3.561, 19.231], [2.499, 0.791, 17.908], [0.584, 6.164, 18.978], [0.352, 4.582, 22.803], [5.602, 4.549, 24.758], [7.353, 4.583, 22.803], [2.107, 8.66, 21.078], [0.353, 2.059, 22.994], [9.106, 9.794, 24.738], [2.102, 6.99, 24.803], [2.301, 0.711, 20.59], [3.853, 7.305, 22.988], [0.352, 7.304, 22.986], [9.103, 8.42, 23.27], [2.156, 5.981, 20.915], [5.528, 0.639, 20.915], [2.105, 3.173, 23.289], [9.104, 1.733, 24.811], [7.352, 7.304, 22.987], [7.355, 2.059, 22.995], [4.159, 7.491, 15.599], [8.981, 5.934, 20.421], [0.408, 4.935, 20.652], [5.606, 1.734, 24.812], [2.104, 9.796, 24.738], [3.891, 8.717, 19.196], [0.25, 8.601, 19.171], [3.848, 9.83, 22.785], [9.699, 7.89, 10.969], [9.157, 2.947, 17.095], [4.554, 4.754, 16.553], [2.484, 3.634, 12.304], [6.093, 5.479, 16.678], [3.44, 3.254, 13.462], [3.135, 8.431, 16.056], [2.186, 8.926, 14.902], [3.967, 3.07, 19.365], [0.433, 4.41, 13.341], [9.515, 4.801, 13.574], [3.844, 0.662, 17.238], [2.693, 3.693, 14.77], [8.71, 4.292, 16.557], [3.89, 9.873, 16.38], [7.237, 3.464, 19.142], [7.364, 9.281, 15.311], [4.145, 1.863, 16.294], [3.362, 3.506, 16.383], [2.252, 8.034, 17.226], [8.588, 8.056, 17.032], [6.106, 8.511, 17.41], [7.191, 8.175, 16.427], [9.343, 6.244, 13.061], [6.492, 5.933, 18.295], [4.813, 3.735, 13.336], [9.046, 5.446, 17.446]]}, "structure_after_r2SCAN": {"cell_angstrom": [10.5, 10.5, 30.0], "elements": "Si O O O O Si O Si O O O O O O O O Si O O O O Si Si O Si Si Si Si O O O O O O O O O Si O O O Si Si O O O Si O Si Si Si Si O O Si O O O O O O O Si Si O O Si Si O Si O O O O O O O Hf O O O O O O Hf Hf Hf Hf Hf Hf Hf O O Hf Hf Hf Hf Hf Hf Hf Hf Hf Hf O O O O O Hf O O O Hf O O Hf O O O O O O O O O O O O O Hf O O Hf O O O O O Hf O O O O O O O O O Ge P P O O O P P O P O O O O Ge O O O P O O O O", "tags": "000001100110010111111111100010001000000110111110011101001001010011111110221112121112121112222121111112212212211121221112221222122211222211122112111111111111111111111111111", "positions_angstrom": [[9.438, 1.567, 7.324], [3.667, 6.087, 7.484], [10.252, 8.343, 5.704], [7.912, 2.169, 7.477], [0.241, 3.894, 8.605], [1.768, 9.619, 13.358], [3.505, 1.907, 13.615], [0.986, 3.529, 7.232], [6.335, 0.138, 7.239], [6.689, 5.55, 11.451], [6.471, 10.58, 10.836], [3.45, 8.221, 9.007], [4.907, 9.695, 5.347], [1.394, 2.359, 10.552], [9.073, 8.654, 8.203], [10.451, 2.538, 12.528], [1.026, 3.527, 11.75], [7.265, 8.968, 12.742], [0.477, 4.828, 10.881], [5.073, 10.274, 12.981], [2.685, 10.307, 12.218], [6.221, 6.863, 10.624], [8.228, 9.767, 13.723], [2.304, 4.239, 17.411], [9.942, 4.822, 9.631], [6.342, 1.71, 7.594], [2.511, 9.424, 8.417], [1.383, 8.343, 5.907], [9.499, 8.792, 13.64], [2.467, 2.821, 7.354], [5.47, 8.047, 7.287], [5.261, 2.635, 6.778], [6.819, 2.757, 11.472], [9.355, 0.16, 6.543], [1.267, 4.969, 6.558], [10.402, 2.577, 6.468], [9.43, 6.233, 8.944], [3.481, 10.419, 5.758], [10.253, 1.352, 8.718], [1.8, 10.374, 9.494], [5.313, 6.363, 9.397], [2.72, 5.62, 6.237], [3.916, 0.802, 12.498], [8.586, 4.154, 10.249], [5.932, 1.981, 9.12], [5.384, 8.046, 11.386], [10.16, 0.986, 12.642], [7.583, 8.795, 5.958], [6.082, 9.27, 6.423], [5.96, 1.63, 10.666], [5.993, 9.454, 11.921], [8.997, 7.691, 9.494], [2.229, 6.995, 5.473], [10.331, 0.336, 11.163], [9.071, 9.065, 6.614], [2.196, 9.582, 5.188], [8.657, 0.733, 13.214], [1.453, 8.596, 7.513], [3.56, 4.339, 5.57], [7.479, 7.653, 10.003], [3.37, 10.364, 7.399], [1.21, 8.226, 12.719], [4.518, 7.212, 8.296], [3.714, 2.834, 6.257], [7.286, 4.915, 16.101], [9.47, 5.3, 15.05], [10.148, 7.921, 12.426], [7.568, 4.186, 11.509], [0.676, 0.265, 13.69], [0.728, 1.012, 9.963], [4.427, 1.604, 11.202], [3.457, 1.497, 5.328], [0.503, 10.679, 22.644], [4.007, 2.905, 22.853], [8.44, 4.295, 12.953], [9.159, 4.179, 20.974], [7.79, 1.687, 19.358], [7.506, 1.433, 24.233], [5.81, 4.226, 21.07], [7.502, 10.678, 22.646], [0.152, 1.856, 19.394], [5.799, 6.744, 20.654], [2.191, 4.27, 20.926], [5.754, 7.839, 24.664], [7.444, 5.597, 20.574], [4.005, 1.431, 24.232], [9.192, 3.213, 19.074], [7.461, 10.562, 20.527], [2.293, 8.161, 19.212], [2.254, 9.27, 23.129], [9.255, 4.023, 23.149], [9.253, 5.397, 24.618], [2.256, 2.583, 24.668], [9.455, 7.954, 18.63], [5.755, 9.269, 23.129], [0.642, 10.757, 20.49], [2.023, 3.125, 19.12], [5.89, 2.885, 19.514], [5.646, 8.202, 19.122], [3.98, 5.569, 20.483], [4.043, 10.798, 20.529], [7.504, 6.689, 24.243], [4.004, 6.69, 24.243], [5.722, 9.438, 20.957], [9.254, 7.838, 24.664], [5.753, 10.644, 24.596], [6.958, 7.556, 15.582], [2.252, 5.397, 24.618], [5.755, 4.021, 23.15], [4.837, 1.284, 18.458], [7.689, 8.862, 19.435], [9.306, 10.051, 21.083], [0.504, 6.689, 24.242], [3.922, 6.898, 18.938], [4.002, 5.429, 22.664], [0.505, 1.433, 24.232], [0.391, 4.342, 19.076], [2.471, 1.552, 17.708], [0.716, 6.922, 18.847], [0.503, 5.431, 22.662], [5.754, 5.398, 24.617], [7.505, 5.431, 22.663], [2.272, 9.485, 20.957], [0.505, 2.908, 22.853], [9.257, 10.642, 24.597], [2.253, 7.839, 24.662], [2.461, 1.5, 20.411], [4.004, 8.153, 22.847], [0.503, 8.152, 22.845], [9.255, 9.268, 23.129], [2.274, 6.775, 20.815], [5.708, 1.464, 20.865], [2.256, 4.021, 23.149], [9.255, 2.581, 24.671], [7.504, 8.152, 22.846], [7.506, 2.907, 22.854], [4.382, 8.092, 15.949], [9.122, 6.726, 20.301], [0.526, 5.707, 20.511], [5.757, 2.582, 24.671], [2.255, 10.644, 24.597], [3.998, 9.428, 19.064], [0.387, 9.374, 19.084], [4.0, 10.678, 22.644], [9.856, 8.09, 10.838], [9.219, 3.664, 17.01], [4.676, 5.418, 16.112], [2.588, 3.77, 12.231], [6.132, 6.236, 16.486], [3.557, 3.497, 13.408], [3.294, 9.064, 16.092], [2.573, 9.329, 14.728], [4.108, 3.855, 19.249], [0.529, 4.615, 13.318], [9.646, 5.105, 13.504], [3.88, 1.337, 17.232], [2.789, 3.997, 14.676], [8.786, 5.016, 16.467], [3.96, 10.566, 16.345], [7.359, 4.247, 19.042], [7.502, 9.94, 15.174], [4.423, 2.531, 16.394], [3.535, 4.132, 16.259], [2.248, 8.795, 17.146], [8.748, 8.775, 16.904], [6.302, 9.322, 17.318], [7.342, 8.893, 16.324], [9.49, 6.472, 12.811], [6.495, 6.659, 18.115], [4.907, 4.022, 13.239], [9.128, 6.169, 17.356]]}, "run_times": ["melt and quench of 2 cells with the learned potential PET-MAD, 64 runs (171 atoms): 2,592 to 8,457 s each on 4 vCPUs (AMD EPYC, Intel Xeon).", "r²SCAN relaxation, 127 runs (171 atoms): 116 to 1,870 s each on 16 vCPUs (AMD EPYC, Intel Xeon).", "HSE06 single point, 4 runs (171 atoms): 499 to 594 s each on 16 vCPUs (AMD EPYC)."]}